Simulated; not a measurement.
{"formula": "Sc5TiIn2", "space_group": "Amm2", "property": "magnetic ground state among collinear orders", "method": {"name": "r²SCAN", "program": "dft", "known_error": "On metals with no moment on V to Ni or in an f shell in our tests, it told rightly whether a magnet has a net moment or is an antiferromagnet in 4 of 7, gave moments to 7 of 18 that have no magnetic order, and made weak magnets' moments several times too large. Its competing phases and elements may have used any of our builds. Put on one zero, their energies agreed within 0.13 meV per atom in nine of ten, but about one magnetic run in fifty ended in another state."}, "notes": ["The moments are spins alone, and a site's is that within a sphere whose radius is about 0.4 of its atom's shortest bond.", "A label such as Sc1 counts that element's sites, in the structure's order.", "The polarisation is averaged over about 0.1 eV.", "r²SCAN can give a metal moments that are too large, or that the real one lacks, and can choose the wrong order."], "caution": "Some of these results are doubtful; see the notes after them.", "structure": {"cell": {"a": 5.129, "b": 6.414, "c": 10.872}, "sites": [["Sc", "2a", 0, 0, 0], ["Sc", "4d", 0, 0.2507, 0.2546], ["Sc", "4e", 0.5, 0.2444, 0.5777], ["Ti", "2b", 0.5, 0, 0.3263], ["In", "2a", 0, 0, 0.5001], ["In", "2b", 0.5, 0, 0.8315]], "relaxed_in": "r²SCAN", "starting_structure": "a calculated one from the Open Quantum Materials Database"}, "values": {"magnetic_order": "ferromagnetic", "kind_of_order_is_decided_in_this_method": true, "net_moment_μB_per_formula_unit": 4.61, "magnetisation_T": 0.3, "site_moments_μB": {"Sc1": 0.32, "Sc2": 0.42, "Sc3": 0.39, "Ti": 1.64, "In1": -0.09, "In2": -0.1}, "spin_polarisation_at_fermi_level_percent": 46, "list_of_orders": [{"order": "parallel spins", "energy_meV_per_magnetic_atom": 0}, {"order": "spins opposed in none of the Ti–Ti pairs at 5.13 Å and 1/4 at 6.31 Å", "energy_meV_per_magnetic_atom": 104}, {"order": "spins opposed in none of the Ti–Ti pairs at 5.13 Å and all at 6.31 Å", "energy_meV_per_magnetic_atom": 120}, {"order": "spins opposed in all of the Ti–Ti pairs at 5.13 Å and half at 6.31 Å", "energy_meV_per_magnetic_atom": 158}]}, "ground_state": {"method": "r²SCAN", "program": "dft", "energy_above_hull_meV_per_atom": 17}, "notes_on_the_results": {"notes": ["By their coarse meshes of k-points, the list's energies can be several meV off.", "This is the lowest state found from nine collinear starts. The list's distances and energies, per Ti, are from rougher runs with fewer k-points, on the structure relaxed from parallel spins. With the two compared states relaxed and with the full k-points, the best other state (spins opposed in none of the pairs at 5.13 Å and all at 6.31 Å) lies 107 meV per Ti higher. The list leaves out further states, from +169 up."]}}